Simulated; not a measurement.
{"formula": "ScB4", "space_group": "P4/mbm", "property": "phonon spectrum", "method": {"name": "harmonic phonons by finite displacements in r²SCAN", "program": "The DFT code for the forces and phonopy 4.13 for the interpolation, with our own scripts for the force constants and sums", "known_error": "In our tests on crystals that r²SCAN makes metals without moments, the entropy at 298 K was typically 2% from the measured one and at worst 13% too low (13 crystals), the highest optical frequency at Γ, without any longitudinal shift, typically 4% and at worst 14% (14), and the zone's boundary wasn't tested."}, "notes": ["The force constants are from frozen waves at 7 distinct wavevectors, on a superlattice that is at least 15 Å across.", "The electrons are smeared by 0.15 eV, which weakens any anomaly that comes from the Fermi surface.", "The sums over the modes are given whether or not the crystal survives to each temperature, and leave out anharmonicity, thermal expansion and the electrons' part.", "The k-points can move a metal's low modes far: in our tests a denser mesh raised one by half in one metal, and made a large imaginary one real in another.", "An instability that the Fermi surface causes between the calculated wavevectors could be missed, as could a weak one to a uniform strain.", "The Debye temperature is that of a Debye spectrum with the same mean frequency, and can lie far from the usual one, which rests on the sound waves.", "The dispersion's lines are in the reciprocal axes of the conventional cell, and run from Γ up to the wave that doubles the primitive cell. A point with * is interpolated, which is least sure for the lowest branches, and can make a real mode imaginary."], "structure": {"cell": {"a": 6.933, "c": 3.905}, "sites": [["Sc", "4g", 0.1791, 0.6791, 0], ["B", "4e", 0, 0, 0.2021], ["B", "4h", 0.4142, 0.9142, 0.5], ["B", "8j", 0.0378, 0.1783, 0.5]], "relaxed_in": "r²SCAN", "starting_structure": "a calculated one from the Alexandria database"}, "values": {"has_imaginary_modes": false, "highest_frequency_cm-1": 1371, "optical_frequencies_at_gamma_cm-1": [130, 137, 137, 147, 157, 164, 164, 167, 187, 220, 251, 251, 254, 303, 315, 315, 327, 327, 356, 416, 514, 514, 522, 529, 529, 555, 555, 555, 555, 606, 611, 618, 618, 623, 676, 701, 728, 736, 736, 759, 759, 769, 769, 857, 871, 949, 957, 1050, 1050, 1070, 1080, 1085, 1086, 1091, 1091, 1361, 1371], "frequencies_at_zone_boundary_cm-1": {"X": [95, 95, 117, 117, 135, 135, 161, 161, 171, 171, 197, 197, 227, 227, 266, 266, 295, 295, 339, 339, 356, 356, 453, 453, 520, 520, 533, 533, 540, 540, 547, 547, 596, 596, 603, 603, 663, 663, 688, 688, 748, 748, 761, 761, 764, 764, 883, 883, 951, 951, 1051, 1051, 1077, 1077, 1085, 1085, 1094, 1094, 1367, 1367], "M": [106, 106, 124, 124, 153, 153, 158, 158, 164, 164, 186, 186, 240, 240, 246, 246, 314, 314, 382, 382, 387, 387, 414, 414, 516, 516, 536, 536, 555, 555, 557, 557, 573, 573, 596, 596, 605, 605, 666, 666, 762, 762, 767, 767, 779, 779, 900, 900, 949, 949, 1046, 1046, 1082, 1082, 1085, 1085, 1091, 1091, 1367, 1367], "A": [139, 139, 145, 145, 147, 147, 156, 156, 192, 192, 193, 193, 204, 204, 347, 347, 351, 351, 386, 386, 389, 389, 448, 448, 479, 479, 552, 552, 567, 567, 577, 577, 582, 582, 599, 599, 619, 619, 660, 660, 789, 789, 790, 790, 816, 816, 843, 843, 919, 919, 1059, 1059, 1095, 1095, 1098, 1098, 1153, 1153, 1312, 1312], "R": [139, 139, 143, 143, 148, 148, 148, 148, 183, 183, 199, 199, 254, 254, 284, 284, 290, 290, 378, 378, 414, 414, 439, 439, 466, 466, 541, 541, 568, 568, 585, 585, 597, 597, 620, 620, 657, 657, 712, 712, 753, 753, 789, 789, 791, 791, 854, 854, 909, 909, 1072, 1072, 1089, 1089, 1095, 1095, 1156, 1156, 1312, 1312], "Z": [139, 140, 140, 142, 142, 146, 151, 156, 186, 186, 193, 211, 239, 239, 254, 254, 326, 330, 330, 347, 355, 355, 412, 474, 474, 523, 538, 538, 572, 580, 580, 598, 620, 625, 626, 664, 673, 673, 684, 701, 777, 777, 780, 784, 784, 796, 796, 853, 882, 939, 1072, 1072, 1077, 1081, 1105, 1105, 1154, 1157, 1313, 1313]}, "dispersion_cm-1": {"(ζ, 0, 0)": {"ζ = 0": [0, 0, 0, 130, 137, 137, 147, 157, 164, 164, 167, 187, 220, 251, 251, 254, 303, 315, 315, 327, 327, 356, 416, 514, 514, 522, 529, 529, 555, 555, 555, 555, 606, 611, 618, 618, 623, 676, 701, 728, 736, 736, 759, 759, 769, 769, 857, 871, 949, 957, 1050, 1050, 1070, 1080, 1085, 1086, 1091, 1091, 1361, 1371], "ζ = 1/4*": [49, 66, 123, 124, 136, 136, 146, 160, 164, 170, 181, 193, 221, 243, 253, 272, 289, 305, 314, 317, 344, 359, 454, 480, 520, 523, 532, 535, 536, 547, 551, 551, 596, 604, 608, 617, 646, 673, 689, 705, 734, 753, 759, 760, 766, 768, 868, 880, 949, 955, 1050, 1050, 1073, 1079, 1085, 1086, 1092, 1093, 1363, 1371], "ζ = 1/2": [95, 95, 117, 117, 135, 135, 161, 161, 171, 171, 197, 197, 227, 227, 266, 266, 295, 295, 339, 339, 356, 356, 453, 453, 520, 520, 533, 533, 540, 540, 547, 547, 596, 596, 603, 603, 663, 663, 688, 688, 748, 748, 761, 761, 764, 764, 883, 883, 951, 951, 1051, 1051, 1077, 1077, 1085, 1085, 1094, 1094, 1367, 1367]}, "(ζ, ζ, 0)": {"ζ = 0": [0, 0, 0, 130, 137, 137, 147, 157, 164, 164, 167, 187, 220, 251, 251, 254, 303, 315, 315, 327, 327, 356, 416, 514, 514, 522, 529, 529, 555, 555, 555, 555, 606, 611, 618, 618, 623, 676, 701, 728, 736, 736, 759, 759, 769, 769, 857, 871, 949, 957, 1050, 1050, 1070, 1080, 1085, 1086, 1091, 1091, 1361, 1371], "ζ = 1/4*": [66, 119, 126, 127, 132, 135, 150, 159, 162, 176, 180, 194, 222, 245, 265, 265, 294, 298, 299, 350, 356, 372, 454, 463, 509, 516, 533, 536, 537, 543, 553, 568, 588, 602, 604, 608, 648, 656, 671, 677, 750, 760, 762, 765, 767, 769, 879, 888, 949, 953, 1049, 1050, 1076, 1079, 1085, 1088, 1091, 1092, 1364, 1370], "ζ = 1/2": [106, 106, 124, 124, 153, 153, 158, 158, 164, 164, 186, 186, 240, 240, 246, 246, 314, 314, 382, 382, 387, 387, 414, 414, 516, 516, 536, 536, 555, 555, 557, 557, 573, 573, 596, 596, 605, 605, 666, 666, 762, 762, 767, 767, 779, 779, 900, 900, 949, 949, 1046, 1046, 1082, 1082, 1085, 1085, 1091, 1091, 1367, 1367]}, "(0, 0, ζ)": {"ζ = 0": [0, 0, 0, 130, 137, 137, 147, 157, 164, 164, 167, 187, 220, 251, 251, 254, 303, 315, 315, 327, 327, 356, 416, 514, 514, 522, 529, 529, 555, 555, 555, 555, 606, 611, 618, 618, 623, 676, 701, 728, 736, 736, 759, 759, 769, 769, 857, 871, 949, 957, 1050, 1050, 1070, 1080, 1085, 1086, 1091, 1091, 1361, 1371], "ζ = 1/4*": [94, 94, 125, 125, 136, 144, 159, 161, 167, 167, 183, 203, 236, 236, 267, 299, 299, 323, 333, 333, 413, 429, 437, 437, 469, 490, 490, 524, 542, 542, 578, 578, 607, 614, 626, 651, 651, 669, 703, 715, 753, 753, 779, 779, 786, 786, 838, 856, 917, 946, 1060, 1060, 1074, 1082, 1098, 1098, 1117, 1117, 1341, 1348], "ζ = 1/2": [139, 140, 140, 142, 142, 146, 151, 156, 186, 186, 193, 211, 239, 239, 254, 254, 326, 330, 330, 347, 355, 355, 412, 474, 474, 523, 538, 538, 572, 580, 580, 598, 620, 625, 626, 664, 673, 673, 684, 701, 777, 777, 780, 784, 784, 796, 796, 853, 882, 939, 1072, 1072, 1077, 1081, 1105, 1105, 1154, 1157, 1313, 1313]}}, "density_of_states": {"bin_width_cm-1": 100, "percent_of_modes": [1, 19, 8, 8, 8, 12, 11, 11, 4, 3, 11, 3, 0, 3]}, "mean_frequency_cm-1": 582, "mean_frequency_by_element_cm-1": {"Sc": 163, "B": 686}, "debye_temperature_of_the_mean_frequency_K": 1116, "widest_gap_cm-1": 155, "branch_groups": [{"branches": 50, "range_cm-1": [0, 957], "kinetic_energy_percent": {"B": 76, "Sc": 24}}, {"branches": 8, "range_cm-1": [1046, 1157], "kinetic_energy_percent": {"B": 100}}, {"branches": 2, "range_cm-1": [1312, 1371], "kinetic_energy_percent": {"B": 100}}], "zero_point_energy_meV_per_atom": 108.2, "vibrational_free_energy_meV_per_atom": {"50 K": 108, "100 K": 107, "200 K": 102, "298 K": 93, "600 K": 35, "1000 K": -92}, "vibrational_entropy_J_per_K_mol_atoms": {"50 K": 0.4, "100 K": 2.4, "200 K": 7.3, "298 K": 12.1, "600 K": 24.4, "1000 K": 35.7}, "isochoric_heat_capacity_J_per_K_mol_atoms": {"50 K": 1.4, "100 K": 4.6, "200 K": 10.0, "298 K": 14.2, "600 K": 20.6, "1000 K": 23.2}, "isochoric_specific_heat_at_298_K_J_per_g_K": 0.803, "mean_on_site_force_constant_N_per_m": {"Sc": 76, "B": 356}, "rms_displacement_along_one_axis_at_298_K_Å": {"Sc": 0.086, "B": 0.066}, "rms_displacement_along_one_axis_at_0_K_Å": {"Sc": 0.049, "B": 0.054}, "rms_displacement_by_axis_at_298_K_Å": {"Sc": {"c": 0.095, "perpendicular to c": 0.08}, "B": {"c": 0.072, "perpendicular to c": 0.063}}}, "ground_state": {"method": "r²SCAN", "program": "dft", "energy_above_hull_meV_per_atom": 24, "magnetic_order": "none"}, "notes_on_the_results": {"notes": ["The zone's boundary is listed only where a wave doubles the cell. The softest mode there has 71% of its kinetic energy on Sc and 29% on B, and moves the atoms mostly along c. Sc moves furthest."]}, "run_times": {"this_property": ["r²SCAN single point, 61 runs: from 12 s (20 atoms, 512 k-points) to 4.5 min (80 atoms, 128 k-points) on 16 vCPUs, summing to 1.8 h.", "phonopy, phonon spectrum and thermal properties from given force constants (20 atoms): 2 s on 4 vCPUs (AMD EPYC).", "phonopy, phonon density of states from given force constants (20 atoms): 2 s on 4 vCPUs (AMD EPYC).", "phonopy, phonon dispersion from given force constants (20 atoms): 1 s on 4 vCPUs (AMD EPYC).", "Together these used 29 vCPU-hours."]}}